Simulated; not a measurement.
{"formula": "InCr4S8", "space_group": "F-43m", "property": "optical response and colour of a metal", "method": {"name": "r²SCAN", "program": "dft", "known_error": "In our tests on 21 metals, its reflectance near 633 nm missed the measured one by 4 percentage points in the median, but by 19 to 28 in copper, TiN and AuAl₂, and in an earlier test by 38 in VN."}, "notes": ["The spectrum is that of independent particles, without local fields or spin–orbit coupling. The free electrons' damping isn't calculated, but taken as 0.1 eV. The transitions between bands are smeared by 0.1 eV, and their lifetimes, which would smooth peaks and dips, are left out.", "A reflectance is a flat surface's at normal incidence, and the colour is that of its mirror reflection in daylight. They and ε are means over polarisations. The film is free-standing and has that mean ε, and the sunlight is AM1.5G. The sphere is far smaller than the wavelength, and a value for a range is a mean over photon energy.", "These are the figures of the magnetic order that is given, and can change much with that order. The plasma energy and colour can be far off if the moments are false.", "The lowest plasmon is taken as the first energy at which ε₁ rises through zero with an ε₂ under 2, or under 5 if that zero is sharp. The strongest peak of energy loss can lie far higher. Over 8 eV ε₁ often grazes zero, so the plasmon can be many eV wide, and another zero could have counted. Its energy hasn't been tested against measurement.", "The remaining notes are on the crystal's structure and ground state.", "Without a U, r²SCAN can turn an insulating sulfide or selenide with moments into a metal, as r²SCAN did GaV₄S₈ in our tests, though most such metals had no gap in HSE06 either.", "r²SCAN can give a metal moments that are too large, or that the real one lacks, and can choose the wrong order."], "structure": {"cell": {"a": 10.071}, "sites": [["In", "4a", 0, 0, 0], ["Cr", "16e", 0.3827, 0.3827, 0.3827], ["S", "16e", 0.1397, 0.1397, 0.1397], ["S", "16e", 0.6165, 0.6165, 0.6165]], "relaxed_in": "r²SCAN", "starting_structure": "a calculated one, made by putting other elements into a structure from the Materials Project or the Crystallography Open Database and relaxing it with the learned potential PET-OMat"}, "values": {"unscreened_plasma_energy_of_free_electrons_eV": 0.7, "lowest_plasmon_eV": 20.11, "interband_onset_eV": null, "reflectance_percent": {"450 nm": 29, "550 nm": 30, "633 nm": 28, "650 nm": 28}, "permittivity_at_633_nm": {"ε1": 9.0, "ε2": 4.2}, "interband_ε2": {"0.5 eV": 10, "0.75 eV": 5.3, "1 eV": 2.2, "1.25 eV": 3.1, "1.5 eV": 3.0, "2 eV": 4.1, "3 eV": 5.9, "5 eV": 6.6}, "colour_CIELAB": {"L*": 61, "a*": -3, "b*": 0, "C*": 3}, "sunlight_absorbed_by_an_opaque_piece_percent": 72, "daylight_through_a_10_nm_film_percent": 55, "absorption_of_a_small_sphere_in_water_um2_per_um3": {"400 to 700 nm": 7.5, "700 to 1350 nm": 2.7}, "mean_interband_ε2_from_800_to_2500_nm": 4.0}, "ground_state": {"method": "r²SCAN", "program": "dft", "energy_above_hull_meV_per_atom": 20, "magnetic_order": "ferromagnetic"}, "notes_on_the_results": {"notes": ["The mean ε₁ first rises through zero at 6.43 eV, but with an ε₂ of 4.4 that is too damped to count as a plasmon. With such a loss a zero counts only if its width is under a fifth of its energy, and this one's width is 2.90 eV. The lowest zero that is sharp, or has little loss, is the plasmon at 20.11 eV.", "Up to 8 eV, the mean ε₂ of the transitions between bands has local peaks of 9.9 at 3.5 eV and 9.6 at 4.6 eV. It is already over 1 at 0.3 eV, the lowest energy that is looked at, so no onset is given. A clear window, in which it stays under 1 just above the plasmon, is looked for only where the plasmon lies under 5 eV.", "Between 0.5 and 5 eV, a small sphere of it in water absorbs with its most prominent peak at 0.53 eV, where its cross-section for each volume is 4.2 μm² per μm³ and ε is 2.7 + 9.0i. By 5 eV that cross-section has risen further, to 51. The sphere's plasmon needs ε₁ near −3.5 and a small ε₂.", "The remaining notes are on the crystal's structure and ground state.", "The ground state's Fermi level lies less than 0.1 eV below a gap of about 0.8 eV, with 1 hole between them for every 13 atoms."]}, "run_times": {"this_property": ["r²SCAN single point with independent-particle optics (13 atoms, 8×8×8 k-mesh, 94 empty bands, spin-polarised): 9.8 min on 16 vCPUs (AMD EPYC)."]}}